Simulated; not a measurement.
{"formula": "VO(PO4)", "space_group": "P4/n", "property": "orbital make-up of the electronic states", "method": {"name": "r²SCAN+rVV10, with Löwdin's projections of the states", "program": "our DFT code", "known_error": "In our tests on 61 crystals, our DFT code and VASP agreed within 0.05 eV on a centre and 1 point on a share nine times in ten, but another choice of orbitals often changes a share by 10 to 60% of itself, and typically moves a centre by 0.1 eV, or by 0.3 for an early metal's d and 0.7 for a metal's p."}, "notes": ["Our DFT code projects the states on free atoms' orbitals, made orthogonal by Löwdin's method, and our own script averages over energy, so counts and shares are approximate.", "A shell's centre is the mean energy of the middle 80% of its filled states, over all its element's atoms, and its marks are the means around their 10% and 90% points. Its count includes its share of the bonds, so a formally empty shell has one too.", "What a shell has below the lowest energy that is counted, as in the 2s bands of N, O and F, is left out, so its count can be short.", "Energies are from the valence-band top, and states are counted down to −12 eV. A shell may have gaps between its marks, so its centre is a mean and needn't be a level. Weight in a distant band can pull a mark far out, and the centre too.", "The shares of the highest filled and the lowest empty state are means over any states that are degenerate with them. Those within 0.3 eV can differ, since a flatter band nearby can outweigh that state.", "The rest of the states lies in shells that aren't named, such as most elements' outer s, or in no orbital, as between the atoms. Most metals' empty p shells aren't projected on, so their neighbours' counts and shares take in part of that weight.", "The remaining notes are on the crystal's structure and ground state.", "In our tests on thirteen oxides of pentavalent V, the gap in r²SCAN was from 13% narrower than the measured one to 30% wider, and more often wider."], "structure": {"origin_choice": 2, "cell": {"a": 6.006, "c": 4.243}, "sites": [["V", "2c", 0.25, 0.25, 0.2958], ["P", "2a", 0.25, 0.75, 0], ["O", "2c", 0.25, 0.25, 0.6671], ["O", "8g", 0.05, 0.6961, 0.7903]], "relaxed_in": "r²SCAN+rVV10", "starting_structure": "a calculated one from the Materials Project"}, "values": {"filled_shells": {"V 3d": {"electrons_per_atom": 2.9, "centre_eV": -3.57, "lower_mark_eV": -6.6, "upper_mark_eV": -1.7}, "P 3p": {"electrons_per_atom": 1.0, "centre_eV": -5.2, "lower_mark_eV": -6.4, "upper_mark_eV": -1.9}, "O 2p": {"electrons_per_atom": 4.9, "centre_eV": -2.75, "lower_mark_eV": -6.3, "upper_mark_eV": -0.4}}, "shares_within_0.3_eV_of_the_valence_band_top_percent": {"O 2p": 98, "V 3d": 1, "the rest": 1}, "shares_within_0.3_eV_of_the_conduction_band_bottom_percent": {"V 3d": 77, "O 2p": 18, "P 3p": 2, "the rest": 3}, "shares_of_the_highest_filled_state_percent": {"O 2p": 98, "V 3d": 1, "the rest": 1}, "shares_of_the_lowest_empty_state_percent": {"V 3d": 84, "O 2p": 13, "P 3p": 1, "the rest": 3}}, "ground_state": {"method": "r²SCAN+rVV10", "program": "our DFT code", "energy_above_hull_meV_per_atom": 0, "magnetic_order": "none"}, "run_times": {"this_property": ["Our DFT code, r²SCAN+rVV10 single point with density of states (14 atoms, 96 k-points, 1,053-point k-mesh for the density of states): 9 s on 16 vCPUs (AMD EPYC)."]}}